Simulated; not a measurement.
{"formula": "MgV2O6", "space_group": "C2/m", "property": "the formation energy and the cohesive energy", "method": {"name": "the RPA on formation and cohesion, starting from the crystal as relaxed in r²SCAN", "program": "VASP 6.6.1", "as_run": ["VASP calculated the energy by the RPA, with exact exchange, on r²SCAN's orbitals, for the structure that r²SCAN relaxed, and moved no atom."], "by_quantity": ["formation energy: RPA"], "in_general": "Exact exchange plus correlation in the random-phase approximation (RPA), on r²SCAN's orbitals, for the relaxed crystal, its elements and most free atoms, without vibrations. It takes metals and magnets. In our tests it missed 41 measured formation enthalpies by 0.05 eV per atom on average, and r²SCAN by 0.07. Twelve light insulators' cohesive energies were 0.1 to 0.4 eV per atom below the measurements in Goldzak et al. (2022). VASP gives the exchange and correlation energies. In a second check, our DFT code repeats them for the crystal and most elements, but no free atom. Our own scripts combine and extrapolate runs with several cutoffs, k-meshes, boxes and frozen cores.", "caveats": ["In our tests the RPA bound most nonmagnetic oxides and fluorides too weakly, usually by under 0.1 eV per atom, and at worst by about 0.2.", "The error is judged from the changes with the k-mesh and from tests against a second program. It leaves out the RPA's own error.", "The RPA's orbitals, r²SCAN's and not PBEsol's, were chosen here partly because they matched measured energies and volumes slightly better, in tests that may have included this crystal."]}, "notes": ["VASP calculated the energy by the RPA, with exact exchange, on r²SCAN's orbitals, for the structure that r²SCAN relaxed, and moved no atom.", "The error is judged from the changes with the k-mesh and from tests against a second program. It leaves out the RPA's own error. Between two forms of one formula the elements cancel, which usually leaves an error of 0.01 to 0.025 eV per atom. The calculations went as far as 32 k-points for MgV₂O₆, with reduced cutoffs on the finest mesh."], "structure": {"cell": {"a": 9.327, "b": 3.439, "c": 6.784, "beta": 111.58}, "sites": [["Mg", "2a", 0, 0, 0], ["V", "4i", 0.1952, 0, 0.6596], ["O", "4i", 0.0416, 0, 0.7267], ["O", "4i", 0.3085, 0, 0.4364], ["O", "4i", 0.3488, 0, 0.8853]], "relaxed_in": "r²SCAN", "starting_structure": "a measured one from the Crystallography Open Database"}, "values": {"formation_energy_by_the_RPA_in_eV_per_atom": -2.51, "cohesive_energy_by_the_RPA_in_eV_per_atom": null}, "notes_on_the_results": {"notes": ["Formation energy by the RPA: −2.51 ± 0.03 eV per atom, from hcp Mg (space group P6_3/mmc), bcc V (space group Im-3m) and O₂ molecules, whose energies were found beforehand. Solid Mg and V are as r²SCAN+rVV10 relaxed them.", "r²SCAN itself gives a formation energy of −2.663 eV per atom. In our tests the RPA bound most nonmagnetic oxides and fluorides too weakly, usually by under 0.1 eV per atom, and at worst by about 0.2.", "There is no cohesive energy by the RPA, since this set-up has no energy for a free atom of V. r²SCAN itself gives a cohesive energy of 5.78 eV per atom."], "on_the_method": {"uncertainty_of_the_calculation": {"formation energy": "0.03 eV per atom"}}}, "run_times": {"this_calculation": ["Choice of k-meshes: 1 s on 4 vCPUs (AMD EPYC).", "VASP, r²SCAN ground state, 4 runs (9 atoms): from 29 s (9 k-points) to 6.4 min (864 k-points) on 16 vCPUs, summing to 8.4 min.", "VASP, RPA@r²SCAN total energy with its ground state (9 atoms, 9 k-points, 540 eV cutoff, all bands, 360 eV response cutoff): 17 min on 32 vCPUs (Intel Xeon).", "VASP, RPA@r²SCAN total energy at reduced cutoffs with its ground state, 2 runs (9 atoms, 400 eV cutoff, bands to 220 eV, 150 eV response cutoff): 2.0 min (9 k-points) and 4.6 min (18 k-points) on 16 vCPUs (AMD EPYC).", "VASP, RPA@r²SCAN total energy at reduced cutoffs with its ground state (9 atoms, 32 k-points, 400 eV cutoff, bands to 220 eV, 150 eV response cutoff): 7.0 min on 32 vCPUs (AMD EPYC).", "Together these used 17 vCPU-hours."]}}